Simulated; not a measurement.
{"formula": "VFeSi", "space_group": "Amm2", "property": "altermagnetism and spin splitting", "method": {"name": "r²SCAN", "program": "dft", "known_error": "Its classing of a given order agreed with a second analysis for all 137 antiferromagnets in our tests, so it is as sure as the calculated order and structure."}, "notes": ["These values belong to the calculated collinear order, which may well not be the real one, and another order would have others.", "The remaining notes are on the crystal's structure and ground state.", "r²SCAN puts the magnetic metals Cr, Fe and Co too low in energy beside many of their compounds, so one that has been made can seem unstable, most of all where that element is among its competing phases.", "r²SCAN can give a metal moments that are too large, or that the real one lacks, and can choose the wrong order."], "caution": "The crystal's structure or ground state is in some doubt; see the notes after the results.", "structure": {"cell": {"a": 3.245, "b": 10.84, "c": 6.263}, "sites": [["V", "2a", 0, 0, 0], ["V", "4d", 0, 0.2026, 0.3899], ["Fe", "2b", 0.5, 0, 0.3374], ["Fe", "4e", 0.5, 0.1315, 0.7185], ["Si", "2a", 0, 0, 0.5948], ["Si", "4e", 0.5, 0.165, 0.0912]], "relaxed_in": "r²SCAN", "starting_structure": "a calculated one from the Alexandria database"}, "values": {"is_altermagnet": false, "largest_spin_moment_within_a_sphere_μB": 2.1}, "ground_state": {"method": "r²SCAN", "program": "dft", "energy_above_hull_meV_per_atom": 16, "magnetic_order": "antiferromagnetic"}, "notes_on_the_results": {"notes": ["In the calculated order, spins are parallel out to 3.24 Å, and opposed in all of the Fe2–Fe2 pairs at 4.05 Å and in all of the Fe1–Fe2 pairs at 4.06 Å. An element's sites are numbered as they come in the structure. The real crystal's pattern can be another.", "It isn't an altermagnet, since a translation takes one spin's atoms to the other's, which makes the two spins' bands the same at every k-point. None of the orders that were searched is one.", "The remaining notes are on the crystal's structure and ground state.", "The crystal's structure is within 0.1 Å of space group P-62m.", "The crystal's relaxation began in space group Ima2 with 18 atoms in the primitive cell, and ended within 0.03 Å of the higher symmetry of space group Amm2.", "Learned potentials relaxed some other structures of this formula and put them higher, and DFT didn't calculate them, so one may still be lower."]}}